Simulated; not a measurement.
{"formula": "CaMnP4O12", "space_group": "C2/c", "property": "band gap", "method": {"name": "HSE06, without phonons or spin–orbit coupling", "program": "dft", "known_error": "We have no test on such salts of divalent manganese, and in our tests on ten ionic halides without moments, to which it gave 4 to 6 eV, HSE06 was 1.1 to 2.6 eV narrower than the measured band gap."}, "notes": ["Excitations within a partly filled d shell can absorb light far below this gap.", "Coordinates of k are in the reciprocal axes of the conventional cell.", "The remaining notes are on the crystal's structure and ground state.", "r²SCAN+U can choose the wrong magnetic order, or give one to a crystal that really has none."], "values": {"band_gap_eV": 6.0, "gap_type": "indirect, but nearly direct", "valence_top_at": "zone-boundary point k = (0.5, 0.5, 0)", "conduction_bottom_at": "Γ", "least_direct_gap_eV": 6.02, "least_direct_gap_at": "Γ", "sizes_of_the_largest_moments_within_atomic_spheres_μB": {"Mn": 4.26}}, "structure": {"cell": {"a": 12.406, "b": 8.751, "c": 10.178, "beta": 119.22}, "sites": [["Ca", "4e", 0, 0.5453, 0.25], ["Mn", "4c", 0.25, 0.25, 0], ["P", "8f", 0.0041, 0.2224, 0.4726], ["P", "8f", 0.1902, 0.0034, 0.6933], ["O", "8f", 0.0393, 0.3596, 0.4189], ["O", "8f", 0.051, 0.2436, 0.9253], ["O", "8f", 0.0878, 0.1211, 0.1702], ["O", "8f", 0.1217, 0.1129, 0.5504], ["O", "8f", 0.2109, 0.4248, 0.8269], ["O", "8f", 0.2271, 0.0851, 0.8355]], "relaxed_in": "r²SCAN+U (U = 1.7 eV on Mn)", "starting_structure": "a calculated one from the Materials Project"}, "ground_state": {"method": "r²SCAN+U", "program": "dft", "energy_above_hull_meV_per_atom": 1, "band_gap_eV": 4.94, "magnetic_order": "antiferromagnetic"}, "run_times": {"this_property": ["HSE06 single point with band energies (36 atoms, 16 k-points, bands at 5 k-points, spin-polarised): 90 s on 16 vCPUs (AMD EPYC)."]}}